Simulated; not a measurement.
{"formula": "Tl2USb2S6", "space_group": "P-1", "property": "magnetic ordering temperature, exchange couplings and magnons", "method": {"name": "r²SCAN+rVV10 fit to collinear orders' energies, with a classical Monte Carlo", "program": "The DFT code and UppASD 6.0.2", "known_error": "Our tests had too few crystals with such spins to give its error."}, "notes": ["These values belong to the calculated collinear order, which may well not be the real one, and another order would have others.", "The couplings are from the energies of collinear orders, with the relaxed crystal held. 15 runs were made, in cells of up to 44 atoms. The k-meshes have 16 to 32 points.", "The Curie–Weiss temperature is much rougher than an ordering temperature, and can have the wrong sign where couplings compete.", "With the same couplings, quantum spins S would have mean-field and Curie–Weiss temperatures (S + 1)/S times as large as these classical ones.", "The remaining notes are on the crystal's structure and ground state.", "A partly filled 5f shell has several states in r²SCAN, and a calculation can end in one that is up to 0.1 eV per atom above the lowest, with another gap and another ranking of the magnetic orders. An order of the 5f electrons can distort a crystal far more here than it really does: in our tests it strained a cubic one by 3.5%.", "The ground state's moments on uranium are the spins alone, without the orbital moments that spin–orbit coupling brings. The real moments on uranium, and their order, may be quite different, or they may vanish.", "r²SCAN puts the filled 5f levels of uranium too high and the empty ones too low, so the real gap may be much wider than r²SCAN's.", "With spin–orbit coupling a gap in r²SCAN+rVV10 is usually too narrow, so it needn't be nearer the real one than the gap without.", "r²SCAN+rVV10 can choose the wrong magnetic order, or give one to a crystal that really has none."], "caution": "Some of these results are doubtful; see the notes after them.", "structure": {"cell": {"a": 7.087, "b": 7.124, "c": 7.577, "alpha": 77.16, "beta": 69.44, "gamma": 60.75}, "sites": [["Tl", "2i", 0.2169, 0.6464, 0.4976], ["U", "1a", 0, 0, 0], ["Sb", "2i", 0.3271, 0.3338, 0.0214], ["S", "2i", 0.0061, 0.3651, 0.7875], ["S", "2i", 0.2126, 0.0464, 0.2116], ["S", "2i", 0.4119, 0.7327, 0.7937]], "relaxed_in": "r²SCAN+rVV10", "starting_structure": "a calculated one from the Alexandria database"}, "values": {"neel_temperature_K": null}, "ground_state": {"method": "r²SCAN+rVV10", "program": "dft", "energy_above_hull_meV_per_atom": 44, "magnetic_order": "antiferromagnetic", "kind_of_order_is_decided_in_this_method": false}, "notes_on_the_results": {"notes": ["The fit is too poor for any of the figures below to be given as a value. Such a misfit comes from couplings of more than two spins, from orbitals that are filled differently in different orders, or from longer couplings than could be fitted.", "They are fitted to E = −Σ J e·e over pairs of unit vectors, so a positive J favours parallel spins. There are 6 couplings, out to 9.2 Å, which take in those of longer bonds. Of the couplings, 3 are too small to tell from none, and taken as none. The fit misses the energies by 0.09 meV per spin, where those energies span 0.84 meV per spin. The spins are U 2.0 μB, by the orders' net moments. Spin–orbit coupling is left out, and the functional describes the f moments of U badly, so what follows may be far from the truth.", "The chief couplings in meV, each with the first atom's number of such neighbours and how their spins lie: U–U −0.08 (2 at 7.09 Å, opposed), +0.23 (2 at 7.12 Å, parallel), −0.12 (2 at 7.19 Å, opposed).", "All of one atom's couplings add up to: U +0.86 meV. In such a sum each counts as positive where it favours this order. In the model, parallel spins lie 0.40 meV per spin above this order, with the structure held.", "In the model this order is stable against every small turn, so no spiral, canting or other order lies lower.", "In a classical Monte Carlo (UppASD) it orders at 1.5 K, against 3.3 K in mean field. In one direction its order has next to no stiffness, since its layers or chains are hardly coupled or since couplings cancel, and a lone layer or chain of such spins never quite orders. So the Monte Carlo's figure is only an estimate: the temperature at which the order spreads across the finite sample that was simulated, or across one of its layers. Whether and where the real crystal orders would depend on its anisotropy and on quantum fluctuations, which are left out. The Curie–Weiss temperature is +0.24 K for these classical spins.", "Magnons, by UppASD's linear spin-wave theory without anisotropy: their band is 1.3 meV wide, and long waves travel at 0.51 km/s in the fastest direction. The long waves' speed in the slowest direction couldn't be settled.", "The remaining notes are on the crystal's structure and ground state.", "The crystal's relaxation began in space group C2/m with 11 atoms in the primitive cell, and didn't keep that symmetry.", "The magnetic order is undecided, since the lowest states are too close to rank with confidence.", "The gap depends on the order: in r²SCAN+rVV10 and on the same k-points, another state, with a net moment of 2.0 μB per formula unit, has a gap that is 0.11 eV narrower."]}, "run_times": {"this_property": ["r²SCAN+rVV10 single point, 15 runs (spin-polarised): from 46 s (22 atoms, 32 k-points) to 2.5 min (44 atoms, 16 k-points) on 16 vCPUs (Intel Xeon), summing to 20 min.", "UppASD, classical Heisenberg Monte Carlo temperature scan with the model's ground state and spin waves (2 spins and 6 couplings per cell, supercells of some thousands of spins): 20 s on 16 vCPUs (AMD EPYC).", "Together these used 5.4 vCPU-hours."]}}